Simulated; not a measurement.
{"material": "amorphous Sc₀.₉Si₀.₁O₁.₅₅ on SiGe₃", "family": "amorphous insulators on silicon, germanium and other cubic channels", "design": {"channel": "SiGe3", "host": "Sc", "guest": "Si", "share": 0.1, "nitrogen": 0}, "what": "one cell of amorphous Sc₀.₉Si₀.₁O₁.₅₅", "formula": "Sc38O65Si4", "method": "Quenched from the melt with the learned potential PET-MAD, which also gave the vibrations, and relaxed with its cell in r²SCAN (our DFT code). The gap with vibrations is from one snapshot, so its difference from the gap at rest is noisy. A gap is at Γ. It passes over one filled level for every 20 anions, and up to as many empty ones that are spread over fewer than ten atoms. Our DFT code is version 0.2.0, and VASP is version 6.6.1, in our patched build r10. PET-MAD gives forces in two ways, as the gradient of its energy and by a quicker direct prediction, which needn't agree with it. This cell was quenched with the gradient, and the glasses in the method's own check against measurements with the direct forces. The optical permittivity is from r²SCAN in VASP.", "check_against_measurements": {"summary": "This method failed its check, against internal photoemission from one group on 12 channels and photoemission from seven groups on silicon. Between channels, a change in the insulator's conduction edge over the channel's valence edge was 0.68 eV off (root mean square), where 0.5 was allowed and predicting no change gives 0.70. A change of insulator was 0.69 eV off for electrons, against 0.64, and 0.87 for holes, against 0.92. Without silica, both were about twice as far off as predicting no change. Against internal photoemission, the conduction edges of insulators other than silica lay 0.5 eV too low on silicon, on average, and 0.5 eV too high on germanium. Barriers for holes were 0.7 eV too high on average, and Al₂O₃'s and HfO₂'s on silicon 0.9 to 2.3 eV too high. Nine of the alloy channels weren't compared, SiGe among them. The channel's gap, which the barrier for electrons subtracts, is unchecked, as are the density, the permittivity and the bonds.", "properties": {}}, "caveats": ["By our own rule, a cell is partly crystallised if its cations' strongest Bragg peak is over half a perfect crystal's. Glassy ones have 0.15 to 0.4 of it, and some lie between.", "The hybrid's gaps of these glasses can miss those of real films by about 2 eV either way. Silica's is 9.9 eV against a measured 8.9 (Afanas'ev and Stesmans, 2000)."], "quench_ps": 13.8, "partly_crystallised": false, "density_g_cm3": 3.588, "optical_permittivity_zz": 3.931, "gap_ev": {"r2scan": 4.375, "hse06": 5.611, "dielectric_dependent_pbe0": 6.422, "dielectric_dependent_pbe0_with_vibrations": 6.193}, "cations": {"Sc": {"anions_around": 5.868, "median_bond_angstrom": 2.108}, "Si": {"anions_around": 4.0, "median_bond_angstrom": 1.636}}, "largest_force_left_ev_angstrom": 0.044, "structure_from_learned_potential": {"lattice_angstrom": [[10.999, 0.0, 0.0], [0.0, 10.999, 0.0], [0.0, 0.0, 10.999]], "sites_fractional": [["Sc", 0.659, 0.4222, 0.8748], ["Sc", 0.6974, 0.945, 0.8423], ["Sc", 0.3753, 0.2811, 0.9772], ["O", 0.949, 0.2763, 0.0943], ["Sc", 0.4841, 0.7963, 0.2133], ["O", 0.153, 0.9984, 0.8641], ["Sc", 0.5861, 0.4895, 0.2292], ["Sc", 0.2766, 0.5392, 0.5631], ["O", 0.0885, 0.8861, 0.344], ["O", 0.5363, 0.0361, 0.8725], ["O", 0.0439, 0.8562, 0.6382], ["Sc", 0.3333, 0.5873, 0.1234], ["Si", 0.7771, 0.3544, 0.3706], ["O", 0.5407, 0.9281, 0.4852], ["O", 0.8486, 0.5864, 0.6564], ["O", 0.9514, 0.6772, 0.3815], ["O", 0.8513, 0.8863, 0.9371], ["O", 0.637, 0.3944, 0.4061], ["Sc", 0.2264, 0.7523, 0.352], ["Sc", 0.9399, 0.6894, 0.9813], ["Sc", 0.5611, 0.411, 0.5815], ["Sc", 0.7185, 0.9452, 0.5617], ["O", 0.9464, 0.0316, 0.1933], ["O", 0.1921, 0.5787, 0.29], ["Sc", 0.7019, 0.6804, 0.7355], ["O", 0.8147, 0.3177, 0.8922], ["O", 0.1737, 0.0337, 0.1752], ["Sc", 0.322, 0.1637, 0.5567], ["Sc", 0.1648, 0.7375, 0.7109], ["O", 0.4282, 0.144, 0.3987], ["O", 0.4513, 0.5432, 0.5143], ["Sc", 0.8293, 0.2339, 0.7141], ["O", 0.312, 0.1817, 0.8395], ["O", 0.1229, 0.3346, 0.895], ["O", 0.2281, 0.3707, 0.4965], ["O", 0.0274, 0.1424, 0.3907], ["Sc", 0.4392, 0.6866, 0.7963], ["O", 0.8853, 0.98, 0.5055], ["Sc", 0.2532, 0.4033, 0.3181], ["Sc", 0.3788, 0.8796, 0.5737], ["O", 0.78, 0.2437, 0.2688], ["O", 0.4081, 0.7748, 0.3831], ["O", 0.5982, 0.7748, 0.8642], ["O", 0.8188, 0.7225, 0.1251], ["Sc", 0.8406, 0.0756, 0.3556], ["Sc", 0.9188, 0.7332, 0.5507], ["O", 0.95, 0.1109, 0.7809], ["O", 0.0097, 0.5402, 0.8364], ["O", 0.0568, 0.3738, 0.3223], ["O", 0.6728, 0.3253, 0.7015], ["Sc", 0.1995, 0.5133, 0.8919], ["Si", 0.0646, 0.9396, 0.2083], ["O", 0.0708, 0.5897, 0.6123], ["O", 0.2477, 0.7236, 0.5382], ["O", 0.7357, 0.7469, 0.5004], ["O", 0.664, 0.414, 0.0776], ["O", 0.2865, 0.5703, 0.7406], ["O", 0.4465, 0.2848, 0.6197], ["O", 0.4127, 0.046, 0.6639], ["Si", 0.5378, 0.0425, 0.3895], ["Sc", 0.9689, 0.3948, 0.9623], ["O", 0.1372, 0.1641, 0.6108], ["O", 0.5289, 0.2994, 0.8904], ["Sc", 0.9855, 0.9303, 0.8108], ["Sc", 0.7863, 0.7284, 0.3125], ["Sc", 0.7657, 0.2554, 0.0836], ["O", 0.8525, 0.2974, 0.4855], ["O", 0.9751, 0.3681, 0.6713], ["O", 0.3077, 0.4432, 0.0139], ["O", 0.8222, 0.4794, 0.3008], ["O", 0.7883, 0.8475, 0.71], ["O", 0.0706, 0.77, 0.8723], ["Sc", 0.5399, 0.181, 0.7448], ["Sc", 0.0788, 0.0007, 0.507], ["Sc", 0.2159, 0.8331, 0.0084], ["Sc", 0.8007, 0.9258, 0.1132], ["O", 0.5082, 0.6333, 0.096], ["O", 0.5715, 0.5441, 0.7575], ["O", 0.7149, 0.0823, 0.0518], ["O", 0.67, 0.0944, 0.4252], ["O", 0.0543, 0.8309, 0.1095], ["O", 0.3679, 0.9366, 0.0113], ["O", 0.6202, 0.8614, 0.0908], ["O", 0.2835, 0.6702, 0.9561], ["O", 0.2368, 0.2543, 0.221], ["Sc", 0.5462, 0.697, 0.4722], ["Sc", 0.0605, 0.2064, 0.2174], ["Sc", 0.0447, 0.2967, 0.4981], ["Sc", 0.1259, 0.1758, 0.801], ["O", 0.4117, 0.4627, 0.2448], ["O", 0.3012, 0.7694, 0.1776], ["O", 0.499, 0.9868, 0.2542], ["O", 0.5184, 0.7533, 0.6438], ["O", 0.7753, 0.6081, 0.9018], ["O", 0.3189, 0.8303, 0.7545], ["Sc", 0.9977, 0.536, 0.2621], ["Sc", 0.5339, 0.0252, 0.0547], ["O", 0.7749, 0.9073, 0.2945], ["O", 0.2593, 0.9892, 0.4869], ["Sc", 0.6616, 0.6955, 0.0204], ["Si", 0.9726, 0.514, 0.6948], ["Sc", 0.3353, 0.1045, 0.2333], ["Sc", 0.3474, 0.0007, 0.8382], ["O", 0.4389, 0.1722, 0.1055], ["O", 0.702, 0.0785, 0.703], ["O", 0.0149, 0.5442, 0.0741], ["O", 0.612, 0.6665, 0.2978]]}, "structure_after_r2scan": {"lattice_angstrom": [[11.021, 0.096, -0.127], [0.096, 10.749, -0.396], [-0.127, -0.396, 11.193]], "sites_fractional": [["Sc", 0.661, 0.411, 0.8633], ["Sc", 0.6842, 0.918, 0.8596], ["Sc", 0.3699, 0.295, 0.9969], ["O", 0.9132, 0.3439, 0.1278], ["Sc", 0.4811, 0.802, 0.2549], ["O", 0.166, 0.9518, 0.8401], ["Sc", 0.5796, 0.5158, 0.2016], ["Sc", 0.2575, 0.5105, 0.5823], ["O", 0.0707, 0.9031, 0.3518], ["O", 0.5329, 0.032, 0.8845], ["O", 0.0309, 0.8422, 0.6282], ["Sc", 0.3189, 0.6055, 0.1272], ["Si", 0.7604, 0.41, 0.3597], ["O", 0.5614, 0.9525, 0.4711], ["O", 0.8745, 0.5596, 0.6593], ["O", 0.001, 0.6777, 0.3605], ["O", 0.858, 0.8869, 0.9469], ["O", 0.6571, 0.4676, 0.4558], ["Sc", 0.2044, 0.7593, 0.3749], ["Sc", 0.9364, 0.7075, 0.9924], ["Sc", 0.5661, 0.3953, 0.5953], ["Sc", 0.7258, 0.908, 0.5729], ["O", 0.9424, 0.0672, 0.2031], ["O", 0.1954, 0.5746, 0.2626], ["Sc", 0.7378, 0.6598, 0.7368], ["O", 0.8052, 0.3078, 0.9072], ["O", 0.1675, 0.0391, 0.1842], ["Sc", 0.3159, 0.1794, 0.5597], ["Sc", 0.186, 0.7726, 0.7152], ["O", 0.406, 0.1334, 0.3959], ["O", 0.4373, 0.5457, 0.5651], ["Sc", 0.8215, 0.1675, 0.6925], ["O", 0.3026, 0.1727, 0.8697], ["O", 0.074, 0.2383, 0.9771], ["O", 0.2435, 0.344, 0.4718], ["O", 0.0292, 0.1342, 0.4165], ["Sc", 0.4638, 0.6642, 0.7354], ["O", 0.8527, 0.0407, 0.5435], ["Sc", 0.2617, 0.4013, 0.3001], ["Sc", 0.4125, 0.8887, 0.565], ["O", 0.6781, 0.3585, 0.244], ["O", 0.4091, 0.7493, 0.4116], ["O", 0.5969, 0.7456, 0.8512], ["O", 0.8137, 0.7248, 0.1282], ["Sc", 0.837, 0.1022, 0.3761], ["Sc", 0.9753, 0.6747, 0.5349], ["O", 0.9521, 0.08, 0.783], ["O", 0.0422, 0.4465, 0.8077], ["O", 0.0738, 0.3679, 0.2982], ["O", 0.6701, 0.2882, 0.6981], ["Sc", 0.1742, 0.5664, 0.8981], ["Si", 0.0506, 0.9624, 0.2259], ["O", 0.0653, 0.4821, 0.5744], ["O", 0.1891, 0.6758, 0.5392], ["O", 0.8035, 0.7462, 0.4993], ["O", 0.6526, 0.4814, 0.0403], ["O", 0.2754, 0.5937, 0.7499], ["O", 0.4317, 0.2933, 0.6422], ["O", 0.409, 0.0529, 0.6668], ["Si", 0.5414, 0.0646, 0.3807], ["Sc", 0.9623, 0.3832, 0.9611], ["O", 0.1542, 0.1488, 0.6352], ["O", 0.5269, 0.3012, 0.8997], ["Sc", 0.9641, 0.8975, 0.8006], ["Sc", 0.8111, 0.7332, 0.3181], ["Sc", 0.7428, 0.2896, 0.0834], ["O", 0.8526, 0.3043, 0.4042], ["O", 0.9307, 0.3085, 0.6377], ["O", 0.2875, 0.4637, 0.9965], ["O", 0.8337, 0.5273, 0.3142], ["O", 0.7966, 0.8342, 0.7286], ["O", 0.0539, 0.7241, 0.8429], ["Sc", 0.5346, 0.1702, 0.7541], ["Sc", 0.0738, 0.0017, 0.5292], ["Sc", 0.2206, 0.8707, 0.0589], ["Sc", 0.8048, 0.9372, 0.1214], ["O", 0.4964, 0.6678, 0.1139], ["O", 0.6014, 0.5257, 0.7343], ["O", 0.7224, 0.1065, 0.0817], ["O", 0.6557, 0.152, 0.3921], ["O", 0.0371, 0.8514, 0.1175], ["O", 0.3606, 0.9809, 0.0397], ["O", 0.6407, 0.8769, 0.0508], ["O", 0.258, 0.7071, 0.987], ["O", 0.2465, 0.2641, 0.1703], ["Sc", 0.5531, 0.6447, 0.4684], ["Sc", 0.0623, 0.222, 0.1567], ["Sc", 0.0395, 0.3072, 0.4654], ["Sc", 0.1238, 0.1422, 0.8178], ["O", 0.414, 0.4752, 0.235], ["O", 0.296, 0.7991, 0.2131], ["O", 0.51, 0.9916, 0.2467], ["O", 0.5733, 0.7571, 0.6151], ["O", 0.7974, 0.6112, 0.8989], ["O", 0.3617, 0.8245, 0.7294], ["Sc", 0.007, 0.5261, 0.2325], ["Sc", 0.5492, 0.0431, 0.0651], ["O", 0.7906, 0.9218, 0.3032], ["O", 0.2444, 0.9238, 0.5076], ["Sc", 0.6582, 0.6862, 0.0165], ["Si", 0.972, 0.4478, 0.6791], ["Sc", 0.3424, 0.1086, 0.2061], ["Sc", 0.3558, 0.9922, 0.8458], ["O", 0.4652, 0.2017, 0.1209], ["O", 0.6832, 0.0423, 0.7168], ["O", 0.0301, 0.5527, 0.0448], ["O", 0.624, 0.6818, 0.3085]]}, "run_times": ["r²SCAN and HSE06 on the channel's crystal in our DFT code (8 atoms): 227 s on 16 vCPUs (AMD EPYC).", "melt and quench of the insulator on the channel with PET-MAD, 10 runs (234 atoms): 525 to 1,523 s each on 16 vCPUs (AMD EPYC, Intel Xeon).", "r²SCAN relaxation of the stack in our DFT code, 10 runs (234 atoms): 217 to 832 s each on 16 vCPUs (AMD EPYC, Intel Xeon).", "melt, quench and vibrations of the glass with PET-MAD, on its energy's gradient, 6 runs (107 atoms): 3,267 to 3,553 s each on 4 vCPUs (AMD EPYC).", "r²SCAN relaxation of the glass in our DFT code, 6 runs (107 atoms): 120 to 359 s each on 16 vCPUs (AMD EPYC, Intel Xeon).", "levels of the glass in our DFT code, once with HSE06 and twice with dielectric-dependent PBE0, 6 runs (107 atoms): 250 to 1,252 s each on 16 vCPUs (AMD EPYC, Intel Xeon)."]}